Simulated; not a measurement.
{"what": "The passage of one Cu atom through monolayer 1H-MoS₂ with two neighbouring S vacancies in the upper face.", "series": ["Metals through monolayer 1H-MoS₂ with two neighbouring S vacancies in the upper face (the metal changes)", "Cu through openings in monolayer 1H-MoS₂ (the opening changes)"], "method": "Plane-wave PAW DFT in our DFT code, with a smooth cutoff about 450 eV, Gaussian smearing of 0.01 eV, a dipole correction and a search for lower electronic states at each minimum and top. Structures, and every value that names no other method, are from r²SCAN+rVV10 on Γ alone, at its own lattice constant. The values of HSE06+rVV10, rev-vdW-DF2, RPBE are single points at those structures, and not their own minima or saddles. HSE06's rVV10 has our DFT code's own fitted damping. RPBE has no dispersion. Each value under energies includes the change that r²SCAN+rVV10 gave on a Γ-centred 3×3 k-mesh. The periodic cell is neutral, with one guest, and the sheet free-standing, with no substrate, metal film or field. Energies are static, with no zero-point or thermal terms, and with collinear spin and no spin–orbit coupling.", "search": "The learned potential PET-MAD-S 1.6 proposed the structures: it dropped the atom on up to ten spots of each face (or of one, where they're alike) and put it at 16 random places in the sheet, all within 2.3 Å of the defect's middle, and relaxed 14 ways through, of which 3 had their minima relaxed in DFT. The minima and tops given here were then relaxed in r²SCAN+rVV10, with every atom free and the cell fixed, the tops by a climbing elastic band. The atom was also dropped into the widest channel in r²SCAN+rVV10 itself. The path is the lowest over all those hops, which may be joined through copies by symmetry. Hops that looked far lower than the highest weren't climbed. No path was tried on which the atom stays behind in place of one of the sheet's, so a lower route may exist.", "lab_check": "The barriers are unchecked, as we found no measured one for a metal's passage through a known opening. Against related measurements, mostly on supported sheets or bulk crystals, r²SCAN+rVV10 missed two of our marks. Taking a top under the free atom's energy plus 0.3 eV as passable, it gave 4 of 5 reported outcomes (3 of them inferred with DFT's help), but not the only one that was blocked, Au at bilayer silica. For K on graphene it gave a binding 46% (0.46 eV) stronger, and a height just over 7% lower, than those on graphite, against marks of 25% and 7%. It met our marks on 6 bond lengths in graphene's holes (1.2% off on average; 4 are EXAFS fits of N-doped carbon powders) and on adatoms' sites and magnetism (5 of 6 right, but not Co's site).", "known_errors": "The search can miss a lower path or minimum. A second one, with other random starts and twice the effort, moved 5 of 58 random cases' barriers by over 0.1 eV: one down by 0.4 eV (53%), and four up by 8 to 14%. Another learned potential led DFT to a barrier over 0.1 eV lower in 2 of 27 (by 4 to 5%), and to such a deeper minimum in 1 of 28 (by 7% of its binding). Cells about twice as large moved 10 barriers by 0.05 eV on average (1.5% of their mean, but 45% of the smallest), and their binding energies by up to 7%, though the cases that depend most on the k-mesh weren't among them. In 4 cases VASP, on the same structures, differed by up to 0.02 eV in the barrier (at most 8%) and up to 0.13 eV in the binding energy (29% of that one).", "definitions": "A minimum counts if the guest has pulled none of the sheet's atoms from its place and lies within 3.1 Å of the defect's axis, or else only where no other was found. A landing is the lowest such one that an atom dropped from that side relaxed into, which can lie within the sheet, or at which the proposed paths stopped at over 2.1 Å from the middle on that side, if the way from there has the same top. A barrier is the path's top over that landing, so it leaves out the energy to get away again afterwards. The binding energy is the free atom's and the empty sheet's, less that of the deepest minimum that counts, which needn't lie on the path. A height is over the sheet's middle plane, as that lies about the atom. The solid metal is fcc Cu.", "empty_sheet": {"cell": "Mo27S52", "unstrained_lattice_constant_A": 3.172, "faces_are_alike": false, "widest_straight_channel_radius_to_the_nuclei_A": 1.65, "cell_moment_muB": {"r²SCAN+rVV10": 0.0, "HSE06+rVV10": 0.0, "rev-vdW-DF2": 0.0, "RPBE": 0.0}, "highest_filled_and_lowest_empty_level_from_the_upper_vacuum_eV": {"r²SCAN+rVV10": [-6.02, -4.98], "HSE06+rVV10": [-6.29, -4.82]}, "about": "This is the lowest form that was found from starts near the plain cut. One whose atoms have hopped to other sites could be lower.", "largest_move_as_the_opening_relaxed_A": 0.29}, "free_atom_moment_muB": {"r²SCAN+rVV10": 1.0, "HSE06+rVV10": 1.0, "rev-vdW-DF2": 1.0, "RPBE": 1.0}, "energies": {"barrier_from_above_eV": {"r²SCAN+rVV10": 3.72, "HSE06+rVV10": 3.95, "rev-vdW-DF2": 3.81, "RPBE": 3.98}, "barrier_from_below_eV": {"r²SCAN+rVV10": 2.85, "HSE06+rVV10": 3.05, "rev-vdW-DF2": 2.8, "RPBE": 3.04}, "binding_energy_eV": {"r²SCAN+rVV10": 3.32, "HSE06+rVV10": 3.08, "rev-vdW-DF2": 2.94, "RPBE": 2.32}, "top_over_the_free_atom_eV": {"r²SCAN+rVV10": 0.4, "HSE06+rVV10": 0.87, "rev-vdW-DF2": 0.86, "RPBE": 1.66}, "deepest_minimum_over_the_solid_metal_eV": {"r²SCAN+rVV10": 0.82}, "top_over_the_solid_metal_eV": {"r²SCAN+rVV10": 4.54}, "deepest_minimum_over_an_adatom_on_the_perfect_sheet_eV": {"r²SCAN+rVV10": -1.54, "HSE06+rVV10": -1.71, "rev-vdW-DF2": -1.59, "RPBE": -1.54}, "top_over_an_adatom_on_the_perfect_sheet_eV": {"r²SCAN+rVV10": 2.18, "HSE06+rVV10": 2.24, "rev-vdW-DF2": 2.22, "RPBE": 2.44}}, "agreement": {"barrier_from_above": "The 4 functionals span 0.26 eV (7% of r²SCAN+rVV10's value), and agree on the sign.", "binding_energy": "The 4 functionals span 1.00 eV (30% of r²SCAN+rVV10's value), and agree on the sign.", "top_over_the_free_atom": "The 4 functionals span 1.26 eV (315% of r²SCAN+rVV10's value), and agree on the sign."}, "rates": {"about": "log₁₀ of the passages a second of an atom at the upper landing, by Arrhenius's law with an assumed, and not calculated, attempt frequency of 10¹³ per second. It leaves out getting away on the far side, and the atom's leaving by easier ways.", "at_100_C": {"r²SCAN+rVV10": -37.2, "HSE06+rVV10": -40.3, "rev-vdW-DF2": -38.5, "RPBE": -40.8, "spread_in_decades": 3.5}, "at_400_C": {"r²SCAN+rVV10": -14.9, "HSE06+rVV10": -16.6, "rev-vdW-DF2": -15.5, "RPBE": -16.8, "spread_in_decades": 1.9}}, "landing_from_above": {"height_A": 1.82, "nearest_neighbours_A": {"Mo": [2.57, 2.6, 2.62]}, "guest_hirshfeld_moment_muB": 0.08, "guest_bader_charge_e": 0.1, "largest_move_of_a_sheet_atom_A": 0.1, "cell_moment_muB": {"r²SCAN+rVV10": 1.0, "HSE06+rVV10": 1.0, "rev-vdW-DF2": 1.0, "RPBE": 1.0}, "highest_filled_and_lowest_empty_level_from_the_upper_vacuum_eV": {"r²SCAN+rVV10": [-5.24, -4.87], "HSE06+rVV10": [-5.59, -4.73]}}, "landing_from_below": {"height_A": -2.7, "nearest_neighbours_A": {"S": [2.22, 2.23, 2.23], "Mo": [2.66]}, "guest_hirshfeld_moment_muB": 0.03, "guest_bader_charge_e": 0.58, "largest_move_of_a_sheet_atom_A": 0.11, "cell_moment_muB": {"r²SCAN+rVV10": 1.0, "HSE06+rVV10": 1.0, "rev-vdW-DF2": 1.0, "RPBE": 1.0}, "highest_filled_and_lowest_empty_level_from_the_upper_vacuum_eV": {"r²SCAN+rVV10": [-5.36, -4.94], "HSE06+rVV10": [-5.76, -4.83]}}, "top_of_the_path": {"height_A": -0.29, "nearest_neighbours_A": {"S": [2.17, 2.23], "Mo": [2.34, 2.42, 2.71, 2.83]}, "guest_hirshfeld_moment_muB": 0.14, "guest_bader_charge_e": 0.09, "sheet_bonds_opened": ["Mo–S from 2.35 to 4.18 Å"], "sheet_bonds_made": ["Mo–S from 3.99 to 2.67 Å"], "largest_move_of_a_sheet_atom_A": 1.38, "cell_moment_muB": {"r²SCAN+rVV10": 1.0, "HSE06+rVV10": 1.0, "rev-vdW-DF2": 1.0, "RPBE": 1.0}, "highest_filled_and_lowest_empty_level_from_the_upper_vacuum_eV": {"r²SCAN+rVV10": [-5.81, -5.43], "HSE06+rVV10": [-6.09, -5.28]}, "energy_of_bending_the_sheet_alone_eV": 4.36}, "path": {"about": "From above to below, in r²SCAN+rVV10, without the finer mesh. Energies count from the landing from above, and the images' include the smearing's entropy.", "steps": [{"minimum_eV": 0.0, "height_A": 1.82, "nearest_neighbours_A": {"Mo": [2.57, 2.6, 2.62]}}, {"hop": "climbed", "top_eV": 3.69, "images_height_A": [1.82, 1.57, 1.12, 0.53, -0.29, -0.92, -1.71, -2.46, -2.73], "images_eV": [0.0, 0.59, 2.88, 3.44, 3.69, 3.29, 3.09, 1.87, 0.93], "images_cell_moment_muB": [1.0, 1.0, 1.0, 1.0, 1.0, 1.0, 1.0, 1.0, 1.0]}, {"minimum_eV": 0.93, "height_A": -2.73, "nearest_neighbours_A": {"S": [2.21, 2.21, 2.22], "Mo": [2.7]}}, {"hop": "not climbed, as it looked far lower than the highest"}, {"minimum_eV": 0.88, "height_A": -2.7, "nearest_neighbours_A": {"S": [2.22, 2.23, 2.23], "Mo": [2.66]}}], "crosses_this_far_from_the_axis_A": 1.4, "higher_paths_tops_eV": [4.27]}, "structures": {"about": "Cartesian positions in Å, from r²SCAN+rVV10, of the guest and of 24 of the sheet's atoms about its way.", "cell": [[14.276, 8.242, 0.0], [-14.276, 8.242, 0.0], [0.0, 0.0, 17.0]], "empty": ["Mo 3.93 -3.19 -0.04", "Mo 2.29 -0.49 -0.14", "S 3.82 -1.36 1.50", "S 3.97 -1.36 -1.61", "S -3.85 1.38 1.53", "S -3.96 1.39 -1.58", "Mo -0.72 -0.41 -0.17", "S 0.77 -1.40 -1.71", "Mo -2.32 2.27 -0.09", "S -0.82 1.36 -1.71", "Mo 0.72 2.22 -0.14", "S 2.13 1.23 1.49", "S 2.38 1.37 -1.64", "S 0.73 3.99 1.50", "S 0.81 4.11 -1.61", "Mo -2.32 -3.16 -0.01", "S -0.73 -4.03 1.53", "S -0.78 -4.13 -1.58", "Mo 0.80 -3.15 -0.09", "S 2.34 -4.04 1.52", "S 2.36 -4.14 -1.60", "Mo -3.89 -0.43 -0.01", "S -2.17 -1.25 1.49", "S -2.34 -1.35 -1.62"], "landing_from_above": ["Cu 0.73 -1.24 1.70", "Mo 3.94 -3.19 -0.03", "Mo 2.35 -0.43 -0.16", "S 3.85 -1.35 1.50", "S 3.99 -1.37 -1.62", "S -3.85 1.37 1.53", "S -3.97 1.39 -1.59", "Mo -0.81 -0.42 -0.18", "S 0.78 -1.38 -1.67", "Mo -2.33 2.24 -0.10", "S -0.80 1.38 -1.72", "Mo 0.75 2.22 -0.14", "S 2.20 1.27 1.51", "S 2.40 1.42 -1.65", "S 0.74 3.99 1.50", "S 0.81 4.11 -1.60", "Mo -2.33 -3.16 -0.01", "S -0.76 -4.04 1.55", "S -0.79 -4.14 -1.58", "Mo 0.77 -3.17 -0.08", "S 2.33 -4.04 1.53", "S 2.37 -4.13 -1.59", "Mo -3.91 -0.44 -0.02", "S -2.21 -1.26 1.52", "S -2.38 -1.37 -1.65"], "landing_from_below": ["Cu 2.40 -0.46 -2.83", "Mo 3.93 -3.21 -0.05", "Mo 2.28 -0.41 -0.17", "S 3.80 -1.34 1.45", "S 4.03 -1.41 -1.65", "S -3.84 1.38 1.55", "S -3.96 1.39 -1.56", "Mo -0.74 -0.43 -0.16", "S 0.72 -1.42 -1.73", "Mo -2.32 2.26 -0.08", "S -0.82 1.36 -1.70", "Mo 0.73 2.25 -0.16", "S 2.15 1.27 1.48", "S 2.38 1.46 -1.70", "S 0.73 4.00 1.49", "S 0.79 4.15 -1.61", "Mo -2.32 -3.17 -0.01", "S -0.73 -4.03 1.53", "S -0.81 -4.16 -1.59", "Mo 0.78 -3.19 -0.12", "S 2.32 -4.05 1.50", "S 2.38 -4.16 -1.61", "Mo -3.90 -0.43 0.00", "S -2.17 -1.26 1.51", "S -2.36 -1.36 -1.62"], "top_of_the_path": ["Cu -0.25 -1.33 -0.29", "Mo 4.01 -3.26 -0.08", "Mo 2.36 -0.60 -0.22", "S 3.83 -1.43 1.46", "S 4.06 -1.41 -1.65", "S -3.70 1.41 1.59", "S -4.07 1.36 -1.60", "Mo -1.40 0.52 0.58", "S 1.10 -1.69 -1.94", "Mo -2.51 2.56 -0.23", "S -0.93 1.46 -1.56", "Mo 0.70 2.28 -0.12", "S 2.14 1.16 1.45", "S 2.33 1.34 -1.64", "S 0.69 4.03 1.49", "S 0.80 4.14 -1.62", "Mo -2.33 -3.22 0.04", "S -0.61 -4.06 1.45", "S -0.81 -4.18 -1.63", "Mo 1.02 -3.38 -0.26", "S 2.44 -4.13 1.48", "S 2.56 -4.34 -1.71", "Mo -4.01 -0.46 0.10", "S -2.38 -1.40 1.71", "S -2.24 -1.19 -1.29"]}, "run_times": ["relaxation with r²SCAN+rVV10 in our DFT code (3 atoms): 6 s on 8 vCPUs (AMD EPYC).", "starting structures, relaxed by the learned potential PET-MAD-S 1.6 (79 atoms): 52 s on 4 vCPUs (AMD EPYC).", "r²SCAN+rVV10 relaxations in our DFT code, with searches for lower electronic states, 28 runs (79 to 80 atoms): 93 to 264 s each on 16 vCPUs (AMD EPYC).", "a search for resting places and paths, by the learned potential PET-MAD-S 1.6 (80 atoms): 1,572 s on 8 vCPUs (AMD EPYC).", "r²SCAN+rVV10 climbing elastic band in our DFT code, with a search for lower electronic states at its top, 3 runs (80 atoms): 1,075 to 1,758 s each on 16 vCPUs (AMD EPYC).", "single points in our DFT code, with searches for lower electronic states, by r²SCAN+rVV10, rev-vdW-DF2, RPBE, 5 runs (1 to 80 atoms): 31 to 717 s each on 16 vCPUs (AMD EPYC, Intel Xeon).", "HSE06+rVV10 single point in our DFT code, started from r²SCAN+rVV10's, with searches for lower electronic states, 5 runs (1 to 80 atoms): 22 to 63 s each on one H200.", "single points in our DFT code, with searches for lower electronic states, by r²SCAN+rVV10 (79 atoms): 205 s on 16 vCPUs (AMD EPYC).", "r²SCAN+rVV10 relaxation of the solid metal in our DFT code (1 atoms): 8 s on 8 vCPUs (AMD EPYC)."]}